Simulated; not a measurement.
{"formula": "ZnInGaO4", "crystal": "ordered InGaZnO4", "space_group": "R3m", "property": "how much a point defect lowers the lattice thermal conductivity", "of": {"defect": "Ni on Ga's site", "site": "3a (0, 0, 0.4313)", "charge": 0, "unpaired_electrons": 1, "masses_amu": {"Ni": 58.7, "Ga": 69.7}, "1e20_per_cm3_as_percent_of_the_atoms": 0.12}, "method": {"programs": "VASP 6.6.1, with our own scripts for the relaxations and force constants", "steps": ["The defect's spin and starting structure were taken from a separate search of ours in VASP, among several structures. By that search's energies in r²SCAN, set against HSE06's band edges, this is its stable charge for Fermi levels from 0.77 to 2.03 eV above the valence-band top, in a gap of 3.03 eV.", "The aim was to relax it in r²SCAN in supercells of 63 and 175 sites, and in HSE06 and PBEsol in 63, and to take its force constants from moving the nearby atoms by ±0.02 Å, for its scattering of phonons. The runs have a cutoff of 420 eV and one k-point, away from Γ."], "sites_in_the_supercells": {"small": 63, "large": 175}}, "no_result": "Its relaxation in r²SCAN, in the small supercell, hadn't come to rest after 90 steps.", "structure": {"host": {"cell_in_Å": {"r²SCAN": {"a": 3.317, "c": 25.809}, "HSE06": {"a": 3.313, "c": 25.837}, "PBEsol": {"a": 3.317, "c": 25.791}}, "sites_in_r²SCAN": [["Zn", "3a", 0.0, 0.0, -0.0004], ["In", "3a", 0.0, 0.0, 0.2153], ["Ga", "3a", 0.0, 0.0, 0.4313], ["O", "3a", 0.0, 0.0, 0.0973], ["O", "3a", 0.0, 0.0, 0.3548], ["O", "3a", 0.0, 0.0, 0.507], ["O", "3a", 0.0, 0.0, 0.9232]], "starting_structure": "a calculated one from the Materials Project"}}, "run_times": ["r²SCAN relaxation in VASP, 28 runs (63 atoms): 1,505 to 7,483 s each on 16 vCPUs (AMD EPYC, Intel Xeon)."]}